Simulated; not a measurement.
{"formula": "InOCl", "space_group": "Pmmn", "property": "phonon spectrum", "method": {"name": "harmonic phonons by finite displacements in r²SCAN+rVV10", "program": "The DFT code for the forces and phonopy 4.13 for the interpolation, with our own scripts for the force constants and sums", "known_error": "In our tests of r²SCAN on insulators without moments, the highest optical frequency at Γ, without any longitudinal shift, was typically 1.3% from the measured one (91 crystals) and the entropy at 298 K 1.2% (62), with nine in ten within about 6 and 4%, but one soft polar mode was 30% too low."}, "notes": ["The force constants are from frozen waves at 18 distinct wavevectors, on a superlattice that is at least 14 Å across.", "The LO–TO splitting is from Born charges and ε∞ found by perturbation theory with r²SCAN.", "The sums over the modes are given whether or not the crystal survives to each temperature, and leave out anharmonicity and thermal expansion.", "An instability between the calculated wavevectors could be missed, as could a weak one to a uniform strain.", "The Debye temperature is that of a Debye spectrum with the same mean frequency, and can lie far from the usual one, which rests on the sound waves.", "The dispersion's lines are in the reciprocal axes of the conventional cell, and run from Γ up to the wave that doubles the primitive cell. A point with * is interpolated, which is least sure for the lowest branches, and can make a real mode imaginary. At ζ = 0 the longitudinal modes have their shift for that direction.", "Wavevectors q are in the reciprocal axes of the conventional cell.", "The remaining notes are on the crystal's structure and ground state.", "The gap in r²SCAN+rVV10 is typically 20 to 30% too narrow, by our tests."], "caution": "The crystal's structure or ground state is in some doubt; see the notes after the results.", "structure": {"origin_choice": 2, "cell": {"a": 3.533, "b": 4.077, "c": 8.064}, "sites": [["In", "2a", 0.25, 0.25, 0.1233], ["O", "2b", 0.25, 0.75, 0.0459], ["Cl", "2b", 0.25, 0.75, 0.6535]], "relaxed_in": "r²SCAN+rVV10", "starting_structure": "a calculated one from the Materials Project"}, "values": {"has_imaginary_modes": false, "highest_frequency_cm-1": 641, "optical_frequencies_at_gamma_cm-1": [78, 84, 103, 161, 161, 174, 190, 274, 290, 304, 357, 427, 450, 488, 641], "frequencies_at_zone_boundary_cm-1": {"q = (0, 0, 1/2)": [23, 26, 32, 66, 91, 96, 155, 161, 182, 184, 290, 299, 305, 356, 427, 488, 500, 641], "q = (1/2, 0, 0)": [63, 63, 98, 98, 124, 124, 177, 177, 257, 257, 261, 261, 375, 375, 450, 450, 575, 575], "q = (1/2, 0, 1/2)": [63, 63, 97, 97, 124, 124, 174, 174, 250, 250, 270, 270, 375, 375, 450, 450, 575, 575], "q = (0, 1/2, 1/2)": [66, 66, 86, 86, 108, 108, 182, 182, 223, 223, 287, 287, 369, 369, 370, 370, 620, 620], "q = (0, 1/2, 0)": [78, 78, 86, 86, 100, 100, 182, 182, 223, 223, 287, 287, 369, 369, 370, 370, 620, 620], "q = (1/2, 1/2, 1/2)": [81, 81, 119, 119, 145, 145, 226, 226, 256, 256, 266, 266, 302, 302, 378, 378, 609, 609], "q = (1/2, 1/2, 0)": [82, 82, 118, 118, 144, 144, 224, 224, 256, 256, 268, 268, 302, 302, 378, 378, 609, 609]}, "dispersion_cm-1": {"(ζ, 0, 0)": {"ζ = 0": [0, 0, 0, 78, 84, 103, 161, 161, 187, 190, 274, 304, 357, 427, 428, 450, 488, 641], "ζ = 1/8*": [23, 36, 61, 78, 82, 121, 157, 159, 202, 203, 272, 297, 357, 427, 434, 445, 496, 637], "ζ = 1/4": [52, 61, 76, 82, 104, 149, 152, 155, 227, 230, 269, 279, 360, 412, 443, 444, 516, 623], "ζ = 3/8*": [63, 68, 78, 103, 110, 140, 168, 171, 247, 250, 263, 267, 366, 390, 448, 448, 544, 602], "ζ = 1/2": [63, 63, 98, 98, 124, 124, 177, 177, 257, 257, 261, 261, 375, 375, 450, 450, 575, 575]}, "(0, ζ, 0)": {"ζ = 0": [0, 0, 0, 84, 93, 103, 161, 161, 174, 190, 274, 290, 304, 357, 427, 450, 610, 641], "ζ = 1/8*": [17, 31, 50, 86, 96, 102, 165, 174, 174, 190, 275, 297, 303, 352, 423, 443, 612, 639], "ζ = 1/4": [40, 57, 76, 90, 99, 106, 176, 180, 188, 201, 277, 300, 315, 346, 412, 422, 616, 632], "ζ = 3/8*": [62, 75, 82, 94, 94, 108, 179, 185, 206, 221, 281, 293, 341, 351, 393, 396, 617, 625], "ζ = 1/2": [78, 78, 86, 86, 100, 100, 182, 182, 223, 223, 287, 287, 369, 369, 370, 370, 620, 620]}, "(0, 0, ζ)": {"ζ = 0": [0, 0, 0, 78, 84, 103, 161, 161, 174, 190, 290, 298, 304, 357, 427, 488, 500, 641], "ζ = 1/8*": [8, 9, 12, 76, 86, 102, 160, 161, 175, 190, 290, 298, 304, 357, 427, 488, 500, 641], "ζ = 1/4*": [15, 18, 23, 72, 89, 100, 158, 161, 177, 188, 290, 299, 304, 357, 427, 488, 500, 641], "ζ = 3/8*": [21, 23, 30, 68, 90, 97, 156, 161, 180, 186, 290, 299, 305, 357, 427, 488, 500, 641], "ζ = 1/2": [23, 26, 32, 66, 91, 96, 155, 161, 182, 184, 290, 299, 305, 356, 427, 488, 500, 641]}}, "density_of_states": {"bin_width_cm-1": 40, "percent_of_modes": [2, 10, 16, 7, 8, 9, 12, 6, 5, 8, 5, 2, 0, 1, 3, 7, 0]}, "mean_frequency_cm-1": 259, "mean_frequency_by_element_cm-1": {"In": 165, "O": 435, "Cl": 177}, "debye_temperature_of_the_mean_frequency_K": 496, "widest_gap_cm-1": 0, "zero_point_energy_meV_per_atom": 48.1, "vibrational_free_energy_meV_per_atom": {"50 K": 48, "100 K": 45, "200 K": 30, "298 K": 6, "600 K": -106, "1000 K": -313}, "vibrational_entropy_J_per_K_mol_atoms": {"50 K": 3.0, "100 K": 8.7, "200 K": 19.2, "298 K": 27.1, "600 K": 43.1, "1000 K": 55.5}, "isochoric_heat_capacity_J_per_K_mol_atoms": {"50 K": 5.4, "100 K": 11.5, "200 K": 18.4, "298 K": 21.3, "600 K": 23.9, "1000 K": 24.5}, "isochoric_specific_heat_at_298_K_J_per_g_K": 0.385, "mean_on_site_force_constant_N_per_m": {"In": 239, "O": 195, "Cl": 82}, "rms_displacement_along_one_axis_at_298_K_Å": {"In": 0.088, "O": 0.093, "Cl": 0.139}, "rms_displacement_along_one_axis_at_0_K_Å": {"In": 0.035, "O": 0.055, "Cl": 0.062}, "rms_displacement_by_axis_at_298_K_Å": {"In": {"a": 0.075, "b": 0.073, "c": 0.11}, "O": {"a": 0.084, "b": 0.073, "c": 0.117}, "Cl": {"a": 0.098, "b": 0.192, "c": 0.108}}}, "ground_state": {"method": "r²SCAN+rVV10", "program": "dft", "energy_above_hull_meV_per_atom": 0, "magnetic_order": "none"}, "notes_on_the_results": {"notes": ["The optical frequencies at Γ are without the shift of the longitudinal modes, which takes none above the highest.", "The zone's boundary is listed only where a wave doubles the cell. The softest mode there has 79% of its kinetic energy on In, 11% on O and 10% on Cl, and moves the atoms mostly along b.", "The spectrum has no gap wider than 6 cm⁻¹.", "The remaining notes are on the crystal's structure and ground state.", "Learned potentials relaxed some other structures of this formula and put them higher, and DFT didn't calculate them, so one may still be lower."]}, "run_times": {"this_property": ["r²SCAN+rVV10 single point, 28 runs: from 10 s (6 atoms, 128 k-points) to 30 s (12 atoms, 64 k-points) on 4 vCPUs (AMD EPYC), summing to 9.7 min.", "r²SCAN+rVV10 single point, 34 runs (24 atoms, 32 k-points): 11 to 35 s each on 16 vCPUs, summing to 8.8 min.", "r²SCAN DFPT permittivity and Born charges with their ground state (6 atoms, 80 k-points, further k-points of its own for the field's response): 21 s on 4 vCPUs (AMD EPYC).", "phonopy, phonon spectrum and thermal properties from given force constants (6 atoms): 1 s on 4 vCPUs (AMD EPYC).", "phonopy, phonon density of states from given force constants (6 atoms): 2 s on 4 vCPUs (AMD EPYC).", "phonopy, phonon dispersion from given force constants (6 atoms): 1 s on 4 vCPUs (AMD EPYC).", "Together these used 3.0 vCPU-hours."]}}